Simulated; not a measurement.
{"material": "amorphous Ta₂O₅", "defect": "interstitial H", "method": "These results are calculated by density functional theory, in the hybrid HSE06 unless a key names another functional. The film is modelled by 6 periodic cells, with no surface, which were chosen from 8 for a low energy and a wide gap. First the learned potential PET-MAD-S 1.6 quenched them from the melt at about 70 K/ps, with springs to keep hot anions from pairing. r²SCAN then aged each by keeping whichever of over 100 local disturbances lowered it, and r²SCAN+rVV10 relaxed it to zero stress. Plain r²SCAN then relaxed its atoms once more. Each site is a random hollow of a cell. The film only relaxes about the defect, and isn't melted or annealed with it, so an impurity that was there during growth may be bonded otherwise. The search can move the defect by a bond or more, and to another place at each charge. Our plane-wave PAW DFT code relaxed each charge at fixed volume and spin, first in r²SCAN (500 eV) from distorted starts and from the neighbouring charges' structures, and then in HSE06 (450 eV) from the best of those, at Γ. Spin–orbit coupling and zero-point motion are left out. Charged cells have Kumagai and Oba's correction, and vertical levels that of Gake et al., both in our own code, with the film's dielectric constants from perturbation theory in r²SCAN, at Γ in one to three of its cells.", "known_error": "In our tests, mostly on vacancies, H and main-group guests in oxides and nitrides, a site's thermodynamic level in HSE06 moved by 0.05 eV in VASP at the same structures (root mean square), by 0.2 in a cell four times as large, and by 0.2 with 60% more starts, which moved a mean of six sites by 0.1. Most hardly moved, and a few by 1 eV or more. Those starts moved HSE06's vertical levels by 0.4 eV, and formation energies in both HSE06 and r²SCAN by 0.2, apart from two sites in Si₃N₄. Where we compared them, HSE06's gaps of such cells lay from about 1.5 eV under measured ones (SiO₂ and AlN) to about 1 over (Nb₂O₅), so whether a level near an edge is in a real film's gap isn't settled.", "check_against_measurements": "In HSE06, eleven vertical levels in amorphous oxides were 0.9 eV from measured absorption, photoemission and detrapping energies (root mean square), which misses our bar of 0.6, though an absorption also has the attraction that these leave out. The error in a change was 1.2 eV, against 2.1 for predicting none. HSE06's thermodynamic levels in two silicate glasses failed against redox potentials in melts: under 80% of pairs were in order, and changes were worse than predicting none. A melt compensates each charge and these cells don't, and the errors follow the defect's charge, by about 1 eV for each unit.", "definitions": "A level is the Fermi level at which two relaxed charges are equal in energy, whatever barrier lies between them. A vertical level keeps the atoms of its first charge, and has no attraction between electron and hole. Each method's edges are its own highest filled and lowest empty levels of the same cell with nothing added. They can be tail states, and they and the film's own traps can lie on the miscoordinated atoms that a fast quench leaves. U is the level at which a charge gains an electron less that at which it loses one. It is given only at sites where every carrier is on or beside the defect, so its mean needn't be the difference of the mean levels. A carrier counts as spread if under about half of it lies in a sphere of 15 atoms' volume. So small a cell can't hold a shallow, hydrogen-like state. A state with no unpaired electron is spin-restricted. Each method has its own state of each charge, which is the lowest that it found, except that one with a spread carrier has to be 0.7 eV lower to count, and one with a carrier trapped elsewhere 0.5 eV. Charges that weren't tried can be lower, as the film itself can trap further carriers. A bond is any contact within 0.45 Å of the covalent radii's sum that no third atom bridges at over 80°. Formation energies have the Fermi level at the method's own valence edge, and exchange atoms with H₂ molecules. They leave out what the glass itself gained, where undoing the defect shows a gain. An atom's spin or share is that in its Voronoi cell.", "charges_tried": ["+1", "0", "−1"], "site": "6 of 12", "place_angstrom": [9.27, 4.45, 6.02], "the_host_cells_atoms_by_number_of_bonds_in_r2scan": {"O": {"2": 54, "3": 21}, "Ta": {"4": 1, "5": 9, "6": 18, "7": 2}}, "structure_before_relaxing_made_from_the_r2scan_host": {"lattice_angstrom": [[11.771, -0.259, -0.158], [-0.258, 11.714, 0.072], [-0.147, 0.063, 10.835]], "positions_angstrom": {"O1": [6.88, 5.65, 2.78], "O2": [3.8, 0.93, 8.19], "O3": [10.75, 1.14, 3.87], "O4": [6.19, 8.53, 7.12], "O5": [8.62, 11.17, 3.33], "O6": [0.07, 5.25, 7.31], "O7": [11.25, 5.93, 4.68], "O8": [5.7, 2.17, 9.89], "O9": [7.59, 6.25, 7.73], "O10": [4.79, 5.9, 7.98], "O11": [0.36, 3.97, 9.86], "O12": [8.88, 4.71, 0.42], "O13": [8.34, 9.63, 6.53], "O14": [4.68, 4.22, 3.54], "O15": [10.03, 8.7, 3.91], "O16": [6.92, 3.32, 1.42], "O17": [3.72, 3.0, 0.75], "O18": [0.02, 7.33, 10.18], "O19": [7.99, 8.76, 2.0], "O20": [2.47, 4.02, 6.28], "O21": [2.38, 10.32, 9.46], "O22": [5.54, 10.63, 3.24], "O23": [1.29, 1.76, 7.26], "O24": [2.24, 11.01, 6.67], "O25": [1.93, 5.25, 3.95], "O26": [4.18, 1.75, 5.39], "O27": [5.2, 10.63, 8.81], "O28": [0.22, 9.36, 5.98], "O29": [8.71, 3.28, 3.51], "O30": [5.91, 9.42, 0.52], "O31": [2.63, 3.12, 8.89], "O32": [11.24, 0.87, 9.79], "O33": [4.19, 6.58, 5.5], "O34": [7.0, 7.18, 4.82], "O35": [10.67, 11.43, 1.7], "O36": [6.95, 1.12, 4.34], "O37": [3.32, 9.97, 1.47], "O38": [2.08, 2.46, 3.25], "O39": [4.24, 0.28, 0.14], "O40": [1.94, 1.11, 10.06], "O41": [7.75, 3.27, 7.35], "O42": [1.88, 0.48, 1.67], "O43": [-0.07, 3.37, 5.35], "O44": [5.27, 11.01, 6.23], "O45": [9.28, 1.61, 5.73], "O46": [8.77, 1.92, 9.84], "O47": [9.37, 9.86, 0.3], "O48": [9.12, 7.62, 10.1], "O49": [10.74, 8.2, 1.55], "O50": [4.25, 6.86, 3.08], "O51": [7.81, 0.35, 7.66], "O52": [9.7, 5.87, 2.59], "O53": [6.9, 6.97, 10.6], "O54": [10.74, 9.3, 8.57], "O55": [1.86, 6.74, 6.01], "O56": [1.03, 7.52, 3.08], "O57": [8.87, 1.57, 1.63], "O58": [0.51, 10.06, 0.28], "O59": [6.21, 4.84, 5.71], "O60": [0.43, 10.75, 3.52], "O61": [9.99, 5.4, 8.98], "O62": [2.64, 8.86, 4.65], "O63": [4.86, 3.24, 7.58], "O64": [4.79, 1.31, 2.74], "O65": [1.16, 0.84, 4.98], "O66": [9.68, 7.58, 6.49], "O67": [11.65, 2.16, 1.5], "O68": [6.76, 0.35, 0.83], "O69": [10.55, 11.29, 6.5], "O70": [6.91, 4.48, 9.39], "O71": [3.49, 8.67, 7.61], "O72": [2.02, 6.32, 8.67], "O73": [3.15, 11.3, 4.21], "O74": [10.78, 2.15, 7.67], "O75": [7.52, 9.66, 9.23], "Ta76": [7.51, 8.73, 10.9], "Ta77": [8.28, 4.61, 2.24], "Ta78": [7.33, 2.0, 0.21], "Ta79": [5.55, 5.86, 4.2], "Ta80": [9.51, 9.79, 2.37], "Ta81": [8.82, 1.89, 7.7], "Ta82": [6.67, 10.31, 7.66], "Ta83": [0.74, 2.27, 9.05], "Ta84": [7.74, 7.66, 6.42], "Ta85": [3.79, 2.84, 2.63], "Ta86": [1.61, 10.39, 4.97], "Ta87": [8.26, 5.8, 9.72], "Ta88": [5.14, 0.19, 4.53], "Ta89": [2.67, 7.04, 4.08], "Ta90": [10.46, 1.18, 0.57], "Ta91": [0.7, 1.01, 3.05], "Ta92": [11.39, 1.3, 5.82], "Ta93": [3.27, 2.45, 6.86], "Ta94": [0.82, 4.99, 5.5], "Ta95": [3.26, 6.86, 7.36], "Ta96": [0.15, 5.69, 9.08], "Ta97": [8.71, 1.35, 3.82], "Ta98": [3.45, 10.6, 8.03], "Ta99": [10.39, 9.36, 6.75], "Ta100": [3.81, 2.0, 9.96], "Ta101": [5.1, 10.8, 1.44], "Ta102": [10.8, 8.6, 10.43], "Ta103": [10.94, 7.14, 3.25], "Ta104": [6.14, 4.61, 7.6], "Ta105": [2.13, 10.98, 0.42], "H106": [9.27, 4.45, 6.02]}}, "gap_in_hse06_ev": 4.88, "gap_in_r2scan_ev": 3.79, "levels": [{"charges": "+1/0", "above_valence_edge_in_hse06_ev": 4.7, "below_conduction_edge_in_hse06_ev": 0.18, "above_valence_edge_in_r2scan_ev": 3.97, "notes_on_hse06": ["Here the spin changes on the atoms beside the H, and hardly on the H itself."]}, {"charges": "0/−1", "above_valence_edge_in_hse06_ev": 3.71, "below_conduction_edge_in_hse06_ev": 1.17, "above_valence_edge_in_r2scan_ev": 2.81, "notes_on_hse06": ["Here the spin changes on the atoms beside the H, and hardly on the H itself."]}, {"charges": "+1/−1", "above_valence_edge_in_hse06_ev": 4.21, "below_conduction_edge_in_hse06_ev": 0.67, "above_valence_edge_in_r2scan_ev": 3.39}], "vertical_levels": [{"from_charge": "0", "to_charge": "+1", "above_valence_edge_in_hse06_ev": 2.71, "below_conduction_edge_in_hse06_ev": 2.16}, {"from_charge": "−1", "to_charge": "0", "above_valence_edge_in_hse06_ev": 0.64, "below_conduction_edge_in_hse06_ev": 4.23}], "u_by_charge_in_hse06_ev": {"0": -0.99}, "states_in_hse06": [{"charge": "+1", "unpaired_electrons": 0, "carriers": "on or beside the defect", "lowest_of_the_charges_tried_at_fermi_levels": "below 4.21 eV", "formation_energy_in_hse06_ev": -3.85, "formation_energy_in_r2scan_ev": -3.0, "correction_included_in_hse06_ev": 0.09, "bonds_of_the_added_H": "O at 0.98 Å", "unpaired_electrons_tried_in_either_method": [0], "starts": {"HSE06": 1, "r²SCAN": 27}, "largest_force_ev_per_angstrom": 0.031, "relaxed_positions_of_atoms_that_moved_over_0.15_angstrom": {"O7": [11.25, 6.06, 4.79], "Ta99": [10.44, 9.51, 6.8], "H106": [10.33, 6.85, 6.03]}}, {"charge": "0", "unpaired_electrons": 1, "carriers": "on or beside the defect", "formation_energy_in_hse06_ev": 0.85, "formation_energy_in_r2scan_ev": 0.97, "bonds_of_the_added_H": "O at 0.97 Å", "atoms_with_most_spin": [{"atom": "Ta81", "spin": 0.72, "from_the_added_atom_angstrom": 2.5, "bonds": "O at 1.83, O at 1.98, O at 2.00, O at 2.09, O at 2.22 Å"}], "other_minima": [{"uncorrected_energy_over_this_in_hse06_ev": -0.05, "unpaired_electrons": 1, "carriers": "some trapped elsewhere in the film"}], "unpaired_electrons_tried_in_either_method": [1], "starts": {"HSE06": 2, "r²SCAN": 25}, "largest_force_ev_per_angstrom": 0.023, "relaxed_positions_of_atoms_that_moved_over_0.15_angstrom": {"O41": [7.78, 3.35, 6.94], "O64": [4.79, 1.44, 2.86], "O70": [7.08, 4.35, 9.2], "H106": [7.84, 3.37, 5.98]}}, {"charge": "−1", "unpaired_electrons": 0, "lowest_of_the_charges_tried_at_fermi_levels": "above 4.21 eV", "formation_energy_in_hse06_ev": 4.56, "formation_energy_in_r2scan_ev": 3.78, "correction_included_in_hse06_ev": 0.04, "bonds_of_the_added_H": "Ta at 1.75 Å", "other_minima": [{"uncorrected_energy_over_this_in_hse06_ev": 0.34, "unpaired_electrons": 0}], "unpaired_electrons_tried_in_either_method": [0], "starts": {"HSE06": 2, "r²SCAN": 24}, "largest_force_ev_per_angstrom": 0.027, "relaxed_positions_of_atoms_that_moved_over_0.15_angstrom": {"O30": [5.86, 9.28, 0.54], "O41": [7.47, 3.15, 7.08], "O46": [8.73, 1.69, 10.08], "O51": [7.87, 0.4, 7.86], "O57": [8.83, 1.44, 1.76], "O61": [10.05, 5.6, 8.92], "O64": [4.78, 1.45, 2.87], "O68": [6.7, 0.21, 0.91], "Ta78": [7.3, 1.84, 0.3], "Ta81": [8.79, 2.04, 7.62], "Ta101": [5.04, 10.66, 1.43], "H106": [9.18, 3.42, 8.64]}}]}